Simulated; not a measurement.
{"film": "amorphous In–Ga–Sn oxide (In:Ga:Sn = 4:1:1)", "defect": "an oxygen vacancy", "series": "Oxygen vacancies in amorphous In–Ga–Sn oxide (In:Ga:Sn = 4:1:1), from site to site", "method": "Plane-wave PAW DFT in our DFT code, at the one k-point (¼, ¼, ¼) and at the film's own fixed lattice. r²SCAN found the structures, with the middle of a smooth cutoff at 330 eV in the searches and then at 540 eV. HSE06, DD-PBE0 and HISS are single points at those structures, at 510 eV. DD-PBE0 has 1/ε∞ = 0.254 of exact exchange, by the film's calculated ε∞, and HISS is a double range-separated hybrid. An even number of electrons was relaxed without spin, and then tested for a lower magnetic state in r²SCAN, but in the hybrids only at saddles with a narrow gap. \"HSE06, relaxed\" is no single point, but has each structure converged again in HSE06. At each charge DFT relaxed starting structures about the site, and for a full shell that stayed there a learned potential proposed more. The lowest form at the site was taken, which needn't be the lowest in the cell. Where hops were searched, it then settled, step by step, into any lower minimum that it reaches with its electrons kept, either over less than 0.2 eV or, if that minimum is no hop away, by a way no higher than its lowest hop. Values are for the settled form unless they say otherwise. A vacancy lies at that O site of the perfect film which is left over when all O are matched to those by the least movement, so it can move while trapped electrons stay on some of the same metals. An ionised one often settles at another site, and its main level then includes that move. Annealing, which wasn't done, would let an ionised one find lower sites and the glass close up further about it, and so raise its levels. Where no other start held two electrons, some moved metals or an O by 1 to 3 Å to make room for them, and how fast such a form arises is unknown. A formation energy has the Fermi level at the conduction edge, counts O from ½O₂ and H from ½H₂ at rest, and has Kumagai and Oba's correction for a charge's images. A level (q/q′) is the Fermi level at which those charges tie. Levels are counted from the same method's conduction edge in the perfect cell, with its atoms at rest, so a negative one is in the gap and a positive one in the band. That edge is at Γ, from a 2×2×2 mesh. Electrons that spread over more than a quarter of the atoms are the band's, and give no value. Atoms' shares and charges, lengths and harmonic wavenumbers are r²SCAN's. A free energy adds the ideal gas and three modes for each atom that comes or goes, and no other change in the film's vibrations or edges. To see whether the glass itself had relaxed, each full shell's form was undone, with any missing O put back in the best of up to 25 holes. A form one hop away wasn't, and may include such a gain. It's the end of one of the lowest few hops, and others may end lower. A metal counts as bonded to O and to H within 2.65 and 2.45 Å for In, 2.35 and 2.2 Å for Ga and 2.6 and 2.35 Å for Sn. A bond to O is broken or made if it passes that by 0.15 Å on both sides. Coordinates are in Å from the O, the vacant site, the H or the middle of two H.", "film's_making": "The film is modelled by 6 cubic and periodic cells of 155 atoms, with no surface and no hydrogen of their own. They're fully oxidised (In at +3, Ga at +3, Sn at +4), so no cation dopes them, and they have no carriers. A learned potential cooled each from a melt, at 30 K/ps from 1,900 to 700 K, at no pressure. Its cations began mixed at random, and cells so small can't show whether they would separate. r²SCAN relaxed the cells to zero pressure, though a cube keeps a shear stress, mostly of 1 to 2 GPa, and aged them: it put a vacancy (neutral, and +2) or a proton at each O, or a hydride beside each metal atom, relaxed, undid that and relaxed again, and kept forms that were over 0.04 eV lower with no O–O or metal–metal bond. A wider search can still find lower ones. A sputtered or ALD film isn't made so, and its structure may differ.", "known_errors": "A random sample of defects was repeated, across some tens of amorphous oxides of In or Sn with various other cations. At the same structures, 34 r²SCAN levels differed in VASP by 0.03 eV, and 70 formation energies by 0.05 (root mean squares; 2 and 4% of the gap). From each method's conduction edge, 136 levels lay on average 0.53 eV higher in r²SCAN than in the RPA with G₀W₀'s edge, and 0.38 higher in HSE06 (20 and 14% of G₀W₀'s gap). DD-PBE0's and HISS's differed from the RPA's by 2 and 4% of it (root mean squares), though their gaps are 19 and 23% wider. None of those was a one-electron level, or that of a hydroxyl's own search. The following tests are of the same methods in amorphous In–Ga–Zn oxides, and not in this film. At 34 sites r²SCAN's search was repeated with twice the effort and another seed. Of their 60 forms, 49 kept their energy within 0.05 eV. Seven came out lower, by up to 0.4 eV (about 30% of r²SCAN's gap), and four higher, by up to 0.75. Forms in five compositions were relaxed again in cells eight times as large, in r²SCAN at the lower cutoff and with no new search. Some bare vacancies then gave their electrons to the band, and fell by 0.4 to 1.5 eV (30% of r²SCAN's gap or more), so the small cell can hold forms that a film wouldn't. They were all three neutral ones whose filled level lay within 0.3 eV of the conduction edge, three of 13 from there to 0.7, and seven of nine at +1 within 0.6, but none of 13 deeper forms. With electrons kept at the defect, 39 levels moved by 0.05 eV (root mean square; 4% of that gap), and 81 formation energies by 0.06, but 20 others, in which more than five atoms move over 0.5 Å, by 0.18 (15%). Where the ionised vacancy barely stays at its site, how far it settles depends on the search. ", "lab_check": "Nothing that this method gives for defects in this film has been checked against measurements. Against six measured amorphous oxides with Sn or Mg, HSE06's gaps were on average 31% too narrow, and HISS's and DD-PBE0's 12 and 15% off (root mean squares). What follows is of the same method in oxides of In, Ga and Zn alone. We found no measured thermodynamic level or formation energy of this defect in an amorphous film, so those and their trends with composition are unchecked. In crystalline ZnO, each method makes the vacancy deep, with no stable +1 charge, as is observed. Its filled level's depth there was 32% (1.0 eV) less than its absorption peak's energy in HSE06, which misses our bar of 0.8 eV, and 9 to 11% less in DD-PBE0 and HISS. With no bar set, 53 neutral vacancies' filled levels in amorphous InGaZnO₄ were compared with the mean optical depths of states in two sorts of transistor, which were put down to vacancies only by comparison with DFT. On average HSE06's were 17 and 31% too shallow, DD-PBE0's 36 and 13% too deep, and HISS's within 15%. HSE06's gap of amorphous InGaZnO₄ is 21% under measured ones, and DD-PBE0's and HISS's are 8 to 9% over.", "cell": {"atoms": "In40 Ga10 Sn10 O95", "side_Å": 12.67, "film's_density_g/cm³": 6.61}, "site": "cell 4, site 88 (In3), an O that was chosen at random, apart from its cell's others", "that_O_in_the_perfect_film": {"its_metals_(and_how_many_O_each_has)": "In at 2.09 Å (6 O), In at 2.19 Å (5 O), In at 2.20 Å (7 O)", "Bader_charge_e": -1.29, "electron's_potential_energy_over_the_mean_at_O_eV": 0.3, "atoms_within_3.5_Å_xyz": "O 0.00 0.00 0.00; In 1.62 -0.16 -1.31; In -0.98 -1.96 0.08; In 0.47 1.85 1.10; In -1.12 2.05 -1.64; O -2.02 2.02 0.38; O -1.02 -1.83 -1.99; O 0.35 0.90 -2.76; O 2.69 -1.02 0.64; O 2.52 1.58 -0.32; O -0.66 0.93 2.77; O -1.98 -1.49 1.84; O 0.23 3.15 -0.52; In -2.60 0.59 1.77; O 0.45 -3.28 0.82"}, "cell's_gap_eV": {"r²SCAN": 1.07, "HSE06": 2.01, "DD-PBE0": 2.74, "HISS": 2.92, "HSE06, relaxed": 2.08}, "calculated_static_permittivity_in_the_correction": 15.8, "charges": [{"charge": "+2", "starting_structures": "25, of which 1 went to another place or bonding", "film's_change": {"furthest_move": "O by 0.81 Å", "move_over_0.5_Å": "4 O and 1 In", "bonds_broken": "1 In–O and 1 Sn–O", "bonds_made": "1 In–O"}, "atoms_within_3.5_Å_xyz": "O 0.10 0.56 -2.09; In 1.80 -0.20 -1.29; O 2.15 -0.74 0.77; In 0.72 2.26 1.16; O -0.46 1.07 2.51; O -2.13 1.88 0.27; In -1.42 -2.50 0.19; O -1.12 -2.01 -1.81; In -1.23 2.12 -1.66; O 2.41 1.72 -0.26; O -1.78 -1.44 1.92; In -2.49 0.55 1.79; O 0.01 3.31 -0.44; Ga 1.88 -2.50 1.34; O 0.39 -3.37 0.76", "formation_energy_eV": {"r²SCAN": 2.28, "HSE06": 2.29, "DD-PBE0": 2.95, "HISS": 3.33, "HSE06, relaxed": 2.34}, "of_which_the_images'_correction_in_r²SCAN_eV": 0.3, "a_lower_form_one_hop_away": {"hop": "the vacancy moves", "barrier_in_r²SCAN_eV": 0.44, "formation_energy_eV": {"r²SCAN": 1.33, "HSE06": 1.32, "DD-PBE0": 1.97, "HISS": 2.26, "HSE06, relaxed": 1.41}}}, {"charge": "+1", "starting_structures": "3, of which 3 gave electrons to the conduction band", "no_form": "r²SCAN found none here, and the hybrids weren't tried."}, {"charge": "0", "starting_structures": "35, of which 20 gave electrons to the conduction band", "trapped_electrons": {"of_the_highest_filled_level": "In with 3 O has 19% (and gains 0.62 e), In with 5 O has 15% (and gains 0.48 e)", "closest_of_those_metals": "In–In at 2.89 Å, against 3.45 in the perfect film"}, "film's_change": {"furthest_move": "In by 0.46 Å", "bonds_broken": "1 In–O"}, "atoms_within_3.5_Å_xyz": "In -0.60 -1.66 0.07; In 1.54 -0.21 -1.21; In 0.69 2.13 1.15; O -0.52 1.01 2.52; O 0.29 0.91 -2.66; O -2.09 1.96 0.25; O -1.87 -1.43 1.74; O 2.44 1.61 -0.23; O -1.25 -1.81 -1.93; O 2.68 -1.00 0.76; In -1.18 2.16 -1.70; In -2.59 0.60 1.71; O 0.14 3.23 -0.48; O 0.49 -3.30 0.85", "trapped_electrons'_Kohn–Sham_level_eV": {"r²SCAN": -0.51, "HSE06": -1.02, "DD-PBE0": -1.69, "HISS": -1.53, "HSE06, relaxed": -1.14}, "formation_energy_eV": {"r²SCAN": 3.54, "HSE06": 3.23, "DD-PBE0": 3.26, "HISS": 3.65, "HSE06, relaxed": 3.22}}], "level_(+2/0)_from_the_conduction_edge_eV": {"r²SCAN": 0.63, "HSE06": 0.47, "DD-PBE0": 0.16, "HISS": 0.16, "HSE06, relaxed": 0.44}, "that_level_with_the_lower_forms_one_hop_away_eV": {"r²SCAN": 1.1, "HSE06": 0.96, "DD-PBE0": 0.64, "HISS": 0.69, "HSE06, relaxed": 0.91}, "stable_charge_at_the_conduction_edge,_before_any_hop": {"r²SCAN": "+2", "HSE06": "+2", "DD-PBE0": "+2", "HISS": "+2", "HSE06, relaxed": "+2"}, "those_methods_agree_on_it": true, "notes": ["At charge 0, r²SCAN's search found a way under 0.2 eV high on which it gives electrons to the conduction band."], "note_on_the_runs": "A run of rough relaxations has up to four, with the time of all and the steps of the longest.", "run_times": ["rough r²SCAN relaxations of a search, in our DFT code, 28 runs (154 to 155 atoms): 65 to 2,303 s each on 4 vCPUs (AMD EPYC, Intel Xeon).", "relaxations with a learned potential, and not DFT, 2 runs (154 atoms): 6 to 9 s each on one shared H100.", "r²SCAN relaxation and single point, in our DFT code, 3 runs (154 to 155 atoms): 181 to 302 s each on 8 vCPUs (AMD EPYC, Intel Xeon).", "single points in HSE06, DD-PBE0, HISS, with the search for lower states, in our DFT code, 3 runs (154 to 155 atoms): 37 to 45 s each on one H100.", "HSE06 relaxation and single point, in our DFT code, 3 runs (154 to 155 atoms): 21 to 27 s each on one H100.", "the molecule O₂ in each method, in our DFT code (2 atoms): 59 s on one H200.", "r²SCAN force constants by finite differences, in our DFT code (155 atoms): 201 s on 8 vCPUs (AMD EPYC).", "single points in r²SCAN, HSE06, DD-PBE0, HISS, with the search for lower states, in our DFT code (155 atoms): 105 s on one H100.", "single points in HSE06, with the search for lower states, in our DFT code (155 atoms): 33 s on one H100."]}